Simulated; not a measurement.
{"formula": "La2Zn15Ga2", "space_group": "R-3m", "property": "relaxed structure and formation energy", "method": {"name": "r²SCAN", "program": "dft", "known_error": "On alloys and other crystals with few anions or none in our tests, it missed measured formation enthalpies by 0.05 eV per atom and volumes by 1.5% on average. Its competing phases and elements may have used any of our builds. Put on one zero, their energies agreed within 0.13 meV per atom in nine of ten, but about one magnetic run in fifty ended in another state."}, "notes": ["A learned potential took the relaxation's first steps, and DFT finished it. No distortion of lower symmetry was looked for, except any that an order of spins or orbitals brings, so the crystal may be unstable against one.", "The hull is built from a list of measured and predicted phases of these elements, in the same method. Most of those were relaxed by a learned potential and then loosely by DFT, which in a few left the potential's cell as it was.", "The states at the Fermi level are averaged over about 0.1 eV.", "A label such as Zn1 counts that element's sites, in the structure's order.", "The formation energy is relative to double hcp La, hcp Zn and α-Ga.", "Our list of phases has no other structure of this formula, so none was compared."], "values": {"formation_energy_eV_per_atom": -0.297, "energy_above_hull_meV_per_atom": 41, "cohesive_energy_eV_per_atom": 2.17, "band_gap_eV": 0.0, "states_at_fermi_level_per_eV_per_atom": 0.21, "unenhanced_sommerfeld_coefficient_mJ_per_K2_per_mol_of_atoms": 0.5, "density_g_per_cm3": 7.43, "volume_Å3_per_atom": 16.45, "magnetic_order": "none", "dimensions_of_bonding": 3, "is_polar": false, "nearest_neighbours_Å": {"Ga–Ga": 2.56, "Zn–Zn": 2.57, "La–Ga": 3.1}, "neighbours": {"La": "1 Ga at 3.10 Å and 18 Zn at 3.21 to 3.43 Å", "Zn1": "8 Zn (4 at 2.58 and 4 at 2.66 Å), 2 Ga at 2.78 Å and 2 La at 3.43 Å [icosahedron]", "Zn2": "8 Zn at 2.58 to 2.75 Å, 2 Ga at 2.99 Å and 2 La at 3.21 Å", "Zn3": "8 Zn at 2.57 to 2.75 Å, 1 Ga at 2.89 Å and 3 La (1 at 3.26, 1 at 3.40 and 1 at 3.43 Å) [distorted icosahedron]", "Ga": "1 Ga at 2.56 Å, 12 Zn (3 at 2.78, 3 at 2.89 and 6 at 2.99 Å) and 1 La at 3.10 Å"}, "lowest_mixture_of_other_formulas": [{"formula": "LaZn13", "space_group": "Fm-3c", "share_of_atoms": 0.737, "formation_energy_eV_per_atom": -0.249, "structure_is_from": "the Materials Project"}, {"formula": "LaZn2Ga2", "space_group": "I4/mmm", "share_of_atoms": 0.263, "formation_energy_eV_per_atom": -0.59, "structure_is_from": "Alexandria"}], "energy_above_that_mixture_meV_per_atom": 41}, "structure": {"cell": {"a": 9.096, "c": 13.084}, "sites": [["La", "6c", 0, 0, 0.335], ["Zn", "9d", 0.5, 0, 0.5], ["Zn", "18f", 0.2977, 0, 0], ["Zn", "18h", 0.1622, 0.8378, 0.4898], ["Ga", "6c", 0, 0, 0.0976]], "relaxed_in": "r²SCAN", "before_relaxation": {"source": "a calculated one from the Alexandria database", "space_group": "R-3m", "cell": {"a": 9.223, "c": 13.209}, "sites": [["La", "6c", 0, 0, 0.3346], ["Zn", "9d", 0.5, 0, 0.5], ["Zn", "18f", 0.3, 0, 0], ["Zn", "18h", 0.1617, 0.8383, 0.4886], ["Ga", "6c", 0, 0, 0.0983]]}}, "notes_on_the_results": {"notes": ["The relaxed crystal is itself among the listed phases, one from Alexandria.", "No lower state came from starting with parallel spins.", "Its electrons could fill whole bands, but these overlap the next by at least 0.72 eV."]}, "run_times": {"relaxation_and_ground_state": ["The learned potential PET-MAD, first guess at the structure, which DFT may not use (19 atoms): 12 s on 4 vCPUs (Intel Xeon).", "r²SCAN single point, 2 runs (19 atoms): 11 s (108 k-points, light settings) and 14 s (32 k-points, spin-polarised) on 4 vCPUs (Intel Xeon).", "r²SCAN single point, 3 runs (19 atoms): from 9 s to 15 s (both of those: 108 k-points, spin-polarised, light settings) on 16 vCPUs, summing to 35 s.", "r²SCAN relaxation, 2 runs (19 atoms, 5 steps): 11 s (112 k-points) and 34 s (400 k-points) on 16 vCPUs.", "r²SCAN single point with band energies (19 atoms, 175 k-points, bands at 98 k-points): 15 s on 16 vCPUs (AMD EPYC).", "Together these used 28 vCPU-minutes."]}}